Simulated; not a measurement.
{"formula": "CaZr(AsO4)2", "space_group": "I-4m2", "property": "orbital make-up of the electronic states", "method": {"name": "r²SCAN, with Löwdin's projections of the states", "program": "our DFT code", "known_error": "In our tests on 61 crystals, our DFT code and VASP agreed within 0.05 eV on a centre and 1 point on a share nine times in ten, but another choice of orbitals often changes a share by 10 to 60% of itself, and typically moves a centre by 0.1 eV, or by 0.3 for an early metal's d and 0.7 for a metal's p."}, "notes": ["Our DFT code projects the states on free atoms' orbitals, made orthogonal by Löwdin's method, and our own script averages over energy, so counts and shares are approximate.", "A shell's centre is the mean energy of the middle 80% of its filled states, over all its element's atoms, and its marks are the means around their 10% and 90% points. Its count includes its share of the bonds, so a formally empty shell has one too.", "What a shell has below the lowest energy that is counted, as in the 2s bands of N, O and F, is left out, so its count can be short.", "Energies are from the valence-band top, and states are counted down to −12 eV, or −17 for As 4s. A shell may have gaps between its marks, so its centre is a mean and needn't be a level. Weight in a distant band can pull a mark far out, and the centre too.", "The shares of the highest filled and the lowest empty state are means over any states that are degenerate with them. Those within 0.3 eV can differ, since a flatter band nearby can outweigh that state.", "The rest of the states lies in shells that aren't named, such as most elements' outer s, or in no orbital, as between the atoms. Most metals' empty p shells aren't projected on, so their neighbours' counts and shares take in part of that weight.", "The empty d shell of Ca is projected on for the shares, and not for the counts.", "The d shell of Ca is wide enough to take in part of the neighbours' states, so its weight in the filled states can be too high.", "The remaining notes are on the crystal's structure and ground state.", "The gap in r²SCAN is typically 20 to 30% too narrow, by our tests."], "values": {"filled_shells": {"Zr 4d": {"electrons_per_atom": 1.7, "centre_eV": -3.24, "lower_mark_eV": -5.9, "upper_mark_eV": -1.2}, "As 4s": {"electrons_per_atom": 0.5, "centre_eV": -8.05, "lower_mark_eV": -8.6, "upper_mark_eV": -7.2}, "As 4p": {"electrons_per_atom": 1.2, "centre_eV": -4.51, "lower_mark_eV": -5.3, "upper_mark_eV": -2.7}, "O 2p": {"electrons_per_atom": 5.0, "centre_eV": -2.11, "lower_mark_eV": -5.4, "upper_mark_eV": -0.4}}, "shares_within_0.3_eV_of_the_valence_band_top_percent": {"O 2p": 98, "the rest": 1}, "shares_within_0.3_eV_of_the_conduction_band_bottom_percent": {"Zr 4d": 36, "As 4s": 25, "O 2p": 16, "As 4p": 1, "Ca 3d": 1, "the rest": 21}, "shares_of_the_highest_filled_state_percent": {"O 2p": 99, "the rest": 1}, "shares_of_the_lowest_empty_state_percent": {"Zr 4d": 42, "As 4s": 26, "O 2p": 12, "Ca 3d": 1, "As 4p": 1, "the rest": 19}}, "structure": {"cell": {"a": 6.945, "c": 6.153}, "sites": [["Ca", "2a", 0, 0, 0], ["Zr", "2c", 0, 0.5, 0.25], ["As", "2b", 0, 0, 0.5], ["As", "2d", 0, 0.5, 0.75], ["O", "8i", 0.1916, 0, 0.6693], ["O", "8i", 0.3234, 0, 0.0622]], "relaxed_in": "r²SCAN", "starting_structure": "a calculated one, made by putting other elements into a structure from the Materials Project or the Crystallography Open Database and relaxing it with the learned potential PET-OMat"}, "ground_state": {"method": "r²SCAN", "program": "our DFT code", "energy_above_hull_meV_per_atom": 9, "magnetic_order": "none"}, "run_times": {"this_property": ["Our DFT code, r²SCAN single point with density of states, 2 runs (12 atoms, 6×6×6 k-mesh, 12×12×12 k-mesh for the density of states): 16 to 21 s each on 16 vCPUs (AMD EPYC).", "Of these, the runs added for the analysis of the shells (methods run: r²SCAN) used 5.6 vCPU-minutes.", "Of these, the runs added for the analysis of the band edges (methods run: r²SCAN) used 4.3 vCPU-minutes.", "A calculation may also rest on runs that weren't added for it."]}}